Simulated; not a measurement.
{"formula": "Hf2ZrCo2Si3", "space_group": "Cmcm", "property": "magnetic ordering temperature, exchange couplings and magnons", "method": {"name": "r²SCAN linear response, with a classical Monte Carlo", "program": "The DFT code and UppASD 6.0.2"}, "notes": ["The spins are turned slightly, with all the electrons free to relax, and the energy is mapped on E = −Σ J e·e over pairs of unit vectors, so a positive J favours parallel spins.", "The model leaves out anisotropy, which can hold a collinear order against a small gain.", "The Curie–Weiss temperature is much rougher than an ordering temperature, and can have the wrong sign where couplings compete.", "A coupling's neighbours are the number of such pairs that an atom of its first site has, on average.", "The values leave out spin–orbit coupling.", "The remaining notes are on the crystal's structure and ground state.", "r²SCAN puts the magnetic metals Cr, Fe and Co too low in energy beside many of their compounds, so one that has been made can seem unstable, most of all where that element is among its competing phases.", "r²SCAN can give a metal moments that are too large, or that the real one lacks, and can choose the wrong order."], "caution": "Some of these results are doubtful; see the notes after them.", "values": {"curie_temperature_K": null, "mean_field_temperature_K": null, "curie_weiss_temperature_K": 183, "model_keeps_the_order": false, "magnon_bandwidth_meV": null, "mean_spins_with_what_they_induce_μB": {"Co": 0.74}, "chief_couplings": [{"pair": "Co–Co", "distance_Å": 2.86, "neighbours": 2, "J_meV": 14.0}, {"pair": "Co–Co", "distance_Å": 3.82, "neighbours": 2, "J_meV": -3.2}, {"pair": "Co–Co", "distance_Å": 4.37, "neighbours": 1, "J_meV": 12.6}, {"pair": "Co–Co", "distance_Å": 5.31, "neighbours": 4, "J_meV": -1.5}, {"pair": "Co–Co", "distance_Å": 5.81, "neighbours": 2, "J_meV": 1.7}, {"pair": "Co–Co", "distance_Å": 6.16, "neighbours": 2, "J_meV": 1.8}, {"pair": "Co–Co", "distance_Å": 6.72, "neighbours": 4, "J_meV": 2.0}]}, "structure": {"cell": {"a": 3.823, "b": 9.909, "c": 12.83}, "sites": [["Hf", "8f", 0, 0.0771, 0.1156], ["Zr", "4c", 0, 0.3665, 0.25], ["Co", "8f", 0, 0.2207, 0.5795], ["Si", "4c", 0, 0.666, 0.25], ["Si", "8f", 0, 0.3895, 0.0423]], "relaxed_in": "r²SCAN", "starting_structure": "a calculated one, made by putting other elements into a structure from the Materials Project or the Crystallography Open Database and relaxing it with the learned potential PET-OMat"}, "ground_state": {"method": "r²SCAN", "program": "dft", "energy_above_hull_meV_per_atom": 19, "magnetic_order": "ferromagnetic"}, "notes_on_the_results": {"notes": ["In this calculation it is a metal.", "All of one atom's couplings add up to: Co +47.2 meV. The model fades them out between 12 and 24 Å, and each sum is of the faded ones, though the chief couplings are given whole.", "Cooled in UppASD, the model ends in another collinear order, 7.0 meV per spin below this order. That gain is 22.9% of the cooled state's energy. In that state the Co–Co pairs at 5.31 Å that are parallel in this order have a mean cosine of −1.00, and the Co–Co pairs at 6.88 Å that are parallel in this order have a mean cosine of −1.00.", "In a classical Monte Carlo (UppASD) the cooled state orders at 178 K, against 237 K in mean field. Since that state isn't the collinear order that was calculated, neither of its temperatures is given as a value. Couplings from small turns may not hold so far from the calculated order, so they suggest only that turning some spins would lower it. Moments this small change their size as they turn, which the model leaves out, so the temperatures may be wrong by a factor of two or more.", "The response is on a k-mesh of 432 points, with a smearing of 0.1 eV.", "A metal's distant couplings converge slowly. In our test on 142 metals of up to 16 atoms, by the force theorem, a k-mesh 1.5 times as fine, with the couplings faded out by 36 Å, changed the mean-field temperature by a median 1%. It changed those stiffnesses and magnon speeds that we would give as values by a median 3%, and one in ten by over 14%, and it reversed the order's stability against small turns in 9 of the metals."]}, "run_times": {"this_property": ["r²SCAN single point (16 atoms, 80 k-points, spin-polarised, light settings): 54 s on 4 vCPUs (Intel Xeon).", "r²SCAN single point with exchange couplings (16 atoms, 432 k-points, spin-polarised): 9.2 min on 16 vCPUs (Intel Xeon).", "UppASD, classical Heisenberg Monte Carlo temperature scan with the model's ground state (4 spins and 1,908 couplings per cell, supercells of some thousands of spins): 9.2 min on 2 vCPUs (AMD EPYC).", "Together these used 2.8 vCPU-hours."]}}